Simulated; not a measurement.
{"formula": "TmFe4B", "space_group": "P6/mmm", "property": "surface energy and work function", "of": {"face": "(1 0 -1 0)", "terminations": ["Tm2Fe2, with FeB at 1.45 Å beneath it as cut", "FeB, with 4 Fe at 0.73 Å beneath it as cut"]}, "method": {"name": "r²SCAN on a slab", "program": "our DFT code", "known_error": "In our r²SCAN tests on four faces of Fe and Ni, work functions were 0.25 to 1.0 eV too low, and Fe's mean surface energy matched measurement; other magnets' are untested."}, "notes": ["The slab was started in the crystal's magnetic order, and no other was tried at the face.", "The surface stress is rough: in our test on one face of a metal, it went from 0.8 to 1.9 N/m with the mesh and the thickness.", "The moments are sizes, for each element's outermost atoms, however deep those lie. Each is within a sphere whose radius is about 0.4 of its atom's shortest bond, so a change in that bond at the face changes the value by that alone.", "The cut breaks 31.1 Tm–Fe (2.90 to 3.21 Å), 19.8 Fe–Fe (2.47 to 2.90 Å), 8.5 Tm–B (2.90 Å) and 5.7 Fe–B (2.10 Å) bonds per nm², for the two new faces together.", "The slab's two sides differ, so its energy and stress are their means, and any pair of numbers is in the order of the terminations.", "The slab is bare and stoichiometric. A learned potential (PET-OMat) chose its cut and starting positions, from which r²SCAN relaxed it, with its middle held. A reconstruction may have been missed, and no other thickness was tried.", "The remaining notes are on the crystal's structure and ground state.", "Tm is calculated as trivalent, with its 4f electrons held in the core, so their moment and levels are left out. Its PAW file is pslibrary's, regenerated with an added f projector that was set by agreement with VASP.", "r²SCAN puts the magnetic metals Cr, Fe and Co too low in energy beside many of their compounds, so one that has been made can seem unstable, most of all where that element is among its competing phases.", "r²SCAN can give a metal moments that are too large, or that the real one lacks, and can choose the wrong order."], "structure": {"cell": {"a": 5.026, "c": 7.032}, "sites": [["Tm", "1a", 0, 0, 0], ["Tm", "1b", 0, 0, 0.5], ["Fe", "2c", "1/3", "2/3", 0], ["Fe", "6i", 0.5, 0, 0.285], ["B", "2d", "1/3", "2/3", 0.5]], "relaxed_in": "r²SCAN", "starting_structure": "a calculated one from the Materials Project", "slab": {"atoms": 36, "thickness_A": 13.1, "surface_cell": {"a": 5.03, "b": 7.03, "gamma": 90.0}}}, "values": {"mean_surface_energy_J_per_m2": 2.24, "work_function_eV": [3.83, 4.46], "mean_tensile_surface_stress_averaged_over_directions_N_per_m": 1.3, "outer_atoms_move_out_from_slab_middle_A": [{"Tm": -0.07, "Fe": -0.05}, {"Fe": 0.01, "B": -0.15}], "moment_within_spheres_of_topmost_atoms_μB": [{"Fe": 2.62}, {"Fe": 3.15}], "their_moment_within_spheres_in_the_crystal_μB": [{"Fe": 2.22}, {"Fe": 2.77}]}, "ground_state": {"method": "r²SCAN", "program": "our DFT code", "energy_above_hull_meV_per_atom": 21, "magnetic_order_without_4f_moments": "ferromagnetic"}, "run_times": {"this_property": ["The learned potential PET-OMat, first guess at the structure, which DFT may not use (12 atoms): 10 s on 4 vCPUs (AMD EPYC).", "The learned potential PET-OMat, screening and relaxations of candidate slabs, 3 runs (at most 96 atoms): from 73 s (1 face) to 3.3 min (12 faces) on 16 vCPUs (AMD EPYC), summing to 5.8 min.", "Our DFT code, r²SCAN relaxation in a fixed cell, 4 runs (spin-polarised, cell with vacuum, 5 steps): from 46 s (24 atoms, 64 k-points) to 8.4 min (36 atoms, 64 k-points) on 16 vCPUs, summing to 19 min.", "Our DFT code, r²SCAN single point, 8 runs (spin-polarised): from 17 s (12 atoms, 1,210 k-points) to 8.9 min (36 atoms, 121 k-points, cell with vacuum) on 16 vCPUs, summing to 32 min.", "Together these used 15 vCPU-hours.", "These runs were for 4 cuts of its faces together."]}}